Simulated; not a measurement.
{"series": "a molecule that takes the H off one passivated site (at H113, a dangling bond on Si, backed by three O) in a stack of SiO₂ on strained Si₀.₇₅Ge₀.₂₅(001), by the molecule", "what_changes": "the molecule", "about": "These values are gathered from the members' own records, and the series may have further members that aren't given here. A pair of members is compared in the methods that have both. The methods disagree on it if two put it in opposite orders, each by more than any stated margin, and it's otherwise too close to tell if one is within that margin. Signs are counted likewise. A percentage is null where the mean size is within the margin. Agreement between methods doesn't show that they're right.", "quantities": [{"quantity": "the barrier from the start, in eV", "methods_and_checks": [{"for": ["HCl", "HF"], "about": "Plane-wave PAW DFT, with waves that fade out about a cutoff of 510 eV and end at 561, the one k-point (¼, ¼, ¼) and 0.01 eV of Gaussian smearing. A learned potential proposed each route, and r²SCAN and HSE06 each relaxed its ends and its elastic band, unless a member's note says otherwise. The other hybrids are single points on HSE06's path, and the other functionals on r²SCAN's. Each member has its own lowest route, so the partner atoms can differ, as well as what the series changes. A route has a start and an end. Each is this route's own local minimum, with the reactants or the products side by side, and their lowest form can lie well under it. A site alone was relaxed once from the clean stack's structure, with no search for lower forms. Against 10 measured activation energies of H₂'s reaction with dangling bonds and of the H's loss, with zero-point terms, HSE06 was 0.35 eV off on average (16% of their size). That missed our marks, but beat predicting no change between like cases. The others' mean misses were: HISS 0.36 eV (17%), r²SCAN 0.39 eV (18%). At the Si and Ge of a channel, its barriers counted from H₂ in the gas were on average 0.33 eV too low (21%), and its energies to free an H atom 0.48 eV too high (18%). Some of the measured barriers count from H₂ dissolved in the oxide, which could move that first error by 0.1 eV (6%) either way. Those are all in Si, SiGe, SiC or SiO₂, and no other material's, passivant's or step's energy was checked. On SiO₂ on strained Si₀.₇₅Ge₀.₂₅(001): The disorder of so small a cell leaves a built-in field of about 0.5 V/nm in the film, in HSE06, which shifts its levels with depth. The alloy's order has two planes of pure Si and two of half Ge in turn, which a trend with depth will follow. The three planes beside interface 2 have no Ge."}, {"for": ["H₂", "H₂O", "H₂S", "NH₃"], "about": "Plane-wave PAW DFT, with waves that fade out about a cutoff of 510 eV and end at 561, the one k-point (¼, ¼, ¼) and 0.01 eV of Gaussian smearing. A learned potential proposed each route, and r²SCAN and HSE06 each relaxed its ends and its elastic band, unless a member's note says otherwise. The other hybrids are single points on HSE06's path, and the other functionals on r²SCAN's. Each member has its own lowest route, so the partner atoms can differ, as well as what the series changes. A route has a start and an end. Each is this route's own local minimum, with the reactants or the products side by side, and their lowest form can lie well under it. Against 10 measured activation energies of H₂'s reaction with dangling bonds and of the H's loss, with zero-point terms, HSE06 was 0.35 eV off on average (16% of their size). That missed our marks, but beat predicting no change between like cases. The others' mean misses were: HISS 0.36 eV (17%), r²SCAN 0.39 eV (18%). At the Si and Ge of a channel, its barriers counted from H₂ in the gas were on average 0.33 eV too low (21%), and its energies to free an H atom 0.48 eV too high (18%). Some of the measured barriers count from H₂ dissolved in the oxide, which could move that first error by 0.1 eV (6%) either way. Those are all in Si, SiGe, SiC or SiO₂, and no other material's, passivant's or step's energy was checked. On SiO₂ on strained Si₀.₇₅Ge₀.₂₅(001): The disorder of so small a cell leaves a built-in field of about 0.5 V/nm in the film, in HSE06, which shifts its levels with depth. The alloy's order has two planes of pure Si and two of half Ge in turn, which a trend with depth will follow. The three planes beside interface 2 have no Ge."}], "members": [{"member": "HCl", "HSE06": 1.66, "HISS": 1.85, "r²SCAN": 1.57, "r²SCAN+rVV10": 1.56, "RPBE": 1.46}, {"member": "HF", "note": "In r²SCAN another route's end, with the products placed otherwise, lies 0.08 eV under this one's, so the barrier from there is that much higher.", "HSE06": 1.74, "HISS": 1.88, "r²SCAN": 1.62, "r²SCAN+rVV10": 1.61, "RPBE": 1.55}, {"member": "H₂", "HSE06": 2.34, "HISS": 2.52, "r²SCAN": 2.34, "r²SCAN+rVV10": 2.35, "RPBE": 2.19}, {"member": "H₂O", "note": "In HSE06 the program warned that an end may lie above its minimum, which would make the barrier from it too low. In HSE06 the path dips at least 0.05 eV under its start on that side of the top, so the barrier from that dip is higher. In r²SCAN another route's end, with the products placed otherwise, lies 0.31 eV under this one's, so the barrier from there is that much higher.", "HSE06": 1.55, "HISS": 1.7, "r²SCAN": 1.51, "r²SCAN+rVV10": 1.5, "RPBE": 1.41}, {"member": "H₂S", "note": "In r²SCAN another route's end, with the products placed otherwise, lies 0.07 eV under this one's, so the barrier from there is that much higher.", "HSE06": 1.78, "HISS": 2.03, "r²SCAN": 1.71, "r²SCAN+rVV10": 1.7, "RPBE": 1.56}, {"member": "NH₃", "note": "In HSE06 the program warned that an end may lie above its minimum, which would make the barrier from it too low. In r²SCAN another route's start, with the reactants placed otherwise, lies 0.13 eV under this one's, so the barrier from there is that much higher. In r²SCAN another route's end, with the products placed otherwise, lies 0.12 eV under this one's, so the barrier from there is that much higher.", "HSE06": 1.4, "HISS": 1.57, "r²SCAN": 1.39, "r²SCAN+rVV10": 1.38, "RPBE": 1.2}], "agreement": {"margin": 0.05, "all methods": {"on_each_member's_sign": {"agree": 6, "disagree": 0}, "on_each_pair's_order": {"agree": 12, "disagree": 0, "too_close_to_tell": 3}}, "HISS against HSE06": {"on_each_member's_sign": {"agree": 6, "disagree": 0}, "on_each_pair's_order": {"agree": 13, "disagree": 0, "too_close_to_tell": 2}, "mean_difference": 0.18, "mean_absolute_difference_as_percent_of_the_mean_size": 10.3, "mean_absolute_difference_in_changes_between_members_as_percent_of_their_mean_size": 12.4}, "r²SCAN against HSE06": {"on_each_member's_sign": {"agree": 6, "disagree": 0}, "on_each_pair's_order": {"agree": 13, "disagree": 0, "too_close_to_tell": 2}, "mean_difference": -0.055, "mean_absolute_difference_as_percent_of_the_mean_size": 3.2, "mean_absolute_difference_in_changes_between_members_as_percent_of_their_mean_size": 15.9}, "r²SCAN+rVV10 against HSE06": {"on_each_member's_sign": {"agree": 6, "disagree": 0}, "on_each_pair's_order": {"agree": 13, "disagree": 0, "too_close_to_tell": 2}, "mean_difference": -0.0617, "mean_absolute_difference_as_percent_of_the_mean_size": 3.7, "mean_absolute_difference_in_changes_between_members_as_percent_of_their_mean_size": 17.7}, "RPBE against HSE06": {"on_each_member's_sign": {"agree": 6, "disagree": 0}, "on_each_pair's_order": {"agree": 13, "disagree": 0, "too_close_to_tell": 2}, "mean_difference": -0.183, "mean_absolute_difference_as_percent_of_the_mean_size": 10.5, "mean_absolute_difference_in_changes_between_members_as_percent_of_their_mean_size": 10.2}}}, {"quantity": "the reverse barrier, in eV", "methods_and_checks": [{"for": ["HCl", "HF"], "about": "Plane-wave PAW DFT, with waves that fade out about a cutoff of 510 eV and end at 561, the one k-point (¼, ¼, ¼) and 0.01 eV of Gaussian smearing. A learned potential proposed each route, and r²SCAN and HSE06 each relaxed its ends and its elastic band, unless a member's note says otherwise. The other hybrids are single points on HSE06's path, and the other functionals on r²SCAN's. Each member has its own lowest route, so the partner atoms can differ, as well as what the series changes. A route has a start and an end. Each is this route's own local minimum, with the reactants or the products side by side, and their lowest form can lie well under it. A site alone was relaxed once from the clean stack's structure, with no search for lower forms. Against 10 measured activation energies of H₂'s reaction with dangling bonds and of the H's loss, with zero-point terms, HSE06 was 0.35 eV off on average (16% of their size). That missed our marks, but beat predicting no change between like cases. The others' mean misses were: HISS 0.36 eV (17%), r²SCAN 0.39 eV (18%). At the Si and Ge of a channel, its barriers counted from H₂ in the gas were on average 0.33 eV too low (21%), and its energies to free an H atom 0.48 eV too high (18%). Some of the measured barriers count from H₂ dissolved in the oxide, which could move that first error by 0.1 eV (6%) either way. Those are all in Si, SiGe, SiC or SiO₂, and no other material's, passivant's or step's energy was checked. On SiO₂ on strained Si₀.₇₅Ge₀.₂₅(001): The disorder of so small a cell leaves a built-in field of about 0.5 V/nm in the film, in HSE06, which shifts its levels with depth. The alloy's order has two planes of pure Si and two of half Ge in turn, which a trend with depth will follow. The three planes beside interface 2 have no Ge."}, {"for": ["H₂", "H₂O", "H₂S", "NH₃"], "about": "Plane-wave PAW DFT, with waves that fade out about a cutoff of 510 eV and end at 561, the one k-point (¼, ¼, ¼) and 0.01 eV of Gaussian smearing. A learned potential proposed each route, and r²SCAN and HSE06 each relaxed its ends and its elastic band, unless a member's note says otherwise. The other hybrids are single points on HSE06's path, and the other functionals on r²SCAN's. Each member has its own lowest route, so the partner atoms can differ, as well as what the series changes. A route has a start and an end. Each is this route's own local minimum, with the reactants or the products side by side, and their lowest form can lie well under it. Against 10 measured activation energies of H₂'s reaction with dangling bonds and of the H's loss, with zero-point terms, HSE06 was 0.35 eV off on average (16% of their size). That missed our marks, but beat predicting no change between like cases. The others' mean misses were: HISS 0.36 eV (17%), r²SCAN 0.39 eV (18%). At the Si and Ge of a channel, its barriers counted from H₂ in the gas were on average 0.33 eV too low (21%), and its energies to free an H atom 0.48 eV too high (18%). Some of the measured barriers count from H₂ dissolved in the oxide, which could move that first error by 0.1 eV (6%) either way. Those are all in Si, SiGe, SiC or SiO₂, and no other material's, passivant's or step's energy was checked. On SiO₂ on strained Si₀.₇₅Ge₀.₂₅(001): The disorder of so small a cell leaves a built-in field of about 0.5 V/nm in the film, in HSE06, which shifts its levels with depth. The alloy's order has two planes of pure Si and two of half Ge in turn, which a trend with depth will follow. The three planes beside interface 2 have no Ge."}], "members": [{"member": "HCl", "HSE06": 2.06, "HISS": 2.25, "r²SCAN": 2.07, "r²SCAN+rVV10": 2.08, "RPBE": 1.86}, {"member": "HF", "note": "In r²SCAN another route's end, with the products placed otherwise, lies 0.08 eV under this one's, so the barrier from there is that much higher.", "HSE06": 2.58, "HISS": 2.77, "r²SCAN": 2.57, "r²SCAN+rVV10": 2.56, "RPBE": 2.41}, {"member": "H₂", "HSE06": 2.7, "HISS": 2.85, "r²SCAN": 2.63, "r²SCAN+rVV10": 2.62, "RPBE": 2.69}, {"member": "H₂O", "note": "In HSE06 the program warned that an end may lie above its minimum, which would make the barrier from it too low. In HSE06 the path dips at least 0.05 eV under its start on that side of the top, so the barrier from that dip is higher. In r²SCAN another route's end, with the products placed otherwise, lies 0.31 eV under this one's, so the barrier from there is that much higher.", "HSE06": 1.93, "HISS": 2.12, "r²SCAN": 2.0, "r²SCAN+rVV10": 2.0, "RPBE": 1.8}, {"member": "H₂S", "note": "In r²SCAN another route's end, with the products placed otherwise, lies 0.07 eV under this one's, so the barrier from there is that much higher.", "HSE06": 1.95, "HISS": 2.16, "r²SCAN": 1.96, "r²SCAN+rVV10": 1.97, "RPBE": 1.77}, {"member": "NH₃", "note": "In HSE06 the program warned that an end may lie above its minimum, which would make the barrier from it too low. In r²SCAN another route's start, with the reactants placed otherwise, lies 0.13 eV under this one's, so the barrier from there is that much higher. In r²SCAN another route's end, with the products placed otherwise, lies 0.12 eV under this one's, so the barrier from there is that much higher.", "HSE06": 1.64, "HISS": 1.83, "r²SCAN": 1.69, "r²SCAN+rVV10": 1.69, "RPBE": 1.51}], "agreement": {"margin": 0.05, "all methods": {"on_each_member's_sign": {"agree": 6, "disagree": 0}, "on_each_pair's_order": {"agree": 14, "disagree": 0, "too_close_to_tell": 1}}, "HISS against HSE06": {"on_each_member's_sign": {"agree": 6, "disagree": 0}, "on_each_pair's_order": {"agree": 14, "disagree": 0, "too_close_to_tell": 1}, "mean_difference": 0.187, "mean_absolute_difference_as_percent_of_the_mean_size": 8.7, "mean_absolute_difference_in_changes_between_members_as_percent_of_their_mean_size": 4.1}, "r²SCAN against HSE06": {"on_each_member's_sign": {"agree": 6, "disagree": 0}, "on_each_pair's_order": {"agree": 14, "disagree": 0, "too_close_to_tell": 1}, "mean_difference": 0.01, "mean_absolute_difference_as_percent_of_the_mean_size": 1.7, "mean_absolute_difference_in_changes_between_members_as_percent_of_their_mean_size": 12.0}, "r²SCAN+rVV10 against HSE06": {"on_each_member's_sign": {"agree": 6, "disagree": 0}, "on_each_pair's_order": {"agree": 14, "disagree": 0, "too_close_to_tell": 1}, "mean_difference": 0.01, "mean_absolute_difference_as_percent_of_the_mean_size": 2.0, "mean_absolute_difference_in_changes_between_members_as_percent_of_their_mean_size": 13.0}, "RPBE against HSE06": {"on_each_member's_sign": {"agree": 6, "disagree": 0}, "on_each_pair's_order": {"agree": 14, "disagree": 0, "too_close_to_tell": 1}, "mean_difference": -0.137, "mean_absolute_difference_as_percent_of_the_mean_size": 6.4, "mean_absolute_difference_in_changes_between_members_as_percent_of_their_mean_size": 15.5}}}, {"quantity": "the reaction energy, in eV", "methods_and_checks": [{"for": ["HCl", "HF"], "about": "Plane-wave PAW DFT, with waves that fade out about a cutoff of 510 eV and end at 561, the one k-point (¼, ¼, ¼) and 0.01 eV of Gaussian smearing. A learned potential proposed each route, and r²SCAN and HSE06 each relaxed its ends and its elastic band, unless a member's note says otherwise. The other hybrids are single points on HSE06's path, and the other functionals on r²SCAN's. Each member has its own lowest route, so the partner atoms can differ, as well as what the series changes. A route has a start and an end. Each is this route's own local minimum, with the reactants or the products side by side, and their lowest form can lie well under it. A site alone was relaxed once from the clean stack's structure, with no search for lower forms. Against 10 measured activation energies of H₂'s reaction with dangling bonds and of the H's loss, with zero-point terms, HSE06 was 0.35 eV off on average (16% of their size). That missed our marks, but beat predicting no change between like cases. The others' mean misses were: HISS 0.36 eV (17%), r²SCAN 0.39 eV (18%). At the Si and Ge of a channel, its barriers counted from H₂ in the gas were on average 0.33 eV too low (21%), and its energies to free an H atom 0.48 eV too high (18%). Some of the measured barriers count from H₂ dissolved in the oxide, which could move that first error by 0.1 eV (6%) either way. Those are all in Si, SiGe, SiC or SiO₂, and no other material's, passivant's or step's energy was checked. On SiO₂ on strained Si₀.₇₅Ge₀.₂₅(001): The disorder of so small a cell leaves a built-in field of about 0.5 V/nm in the film, in HSE06, which shifts its levels with depth. The alloy's order has two planes of pure Si and two of half Ge in turn, which a trend with depth will follow. The three planes beside interface 2 have no Ge."}, {"for": ["H₂", "H₂O", "H₂S", "NH₃"], "about": "Plane-wave PAW DFT, with waves that fade out about a cutoff of 510 eV and end at 561, the one k-point (¼, ¼, ¼) and 0.01 eV of Gaussian smearing. A learned potential proposed each route, and r²SCAN and HSE06 each relaxed its ends and its elastic band, unless a member's note says otherwise. The other hybrids are single points on HSE06's path, and the other functionals on r²SCAN's. Each member has its own lowest route, so the partner atoms can differ, as well as what the series changes. A route has a start and an end. Each is this route's own local minimum, with the reactants or the products side by side, and their lowest form can lie well under it. Against 10 measured activation energies of H₂'s reaction with dangling bonds and of the H's loss, with zero-point terms, HSE06 was 0.35 eV off on average (16% of their size). That missed our marks, but beat predicting no change between like cases. The others' mean misses were: HISS 0.36 eV (17%), r²SCAN 0.39 eV (18%). At the Si and Ge of a channel, its barriers counted from H₂ in the gas were on average 0.33 eV too low (21%), and its energies to free an H atom 0.48 eV too high (18%). Some of the measured barriers count from H₂ dissolved in the oxide, which could move that first error by 0.1 eV (6%) either way. Those are all in Si, SiGe, SiC or SiO₂, and no other material's, passivant's or step's energy was checked. On SiO₂ on strained Si₀.₇₅Ge₀.₂₅(001): The disorder of so small a cell leaves a built-in field of about 0.5 V/nm in the film, in HSE06, which shifts its levels with depth. The alloy's order has two planes of pure Si and two of half Ge in turn, which a trend with depth will follow. The three planes beside interface 2 have no Ge."}], "members": [{"member": "HCl", "HSE06": -0.39, "HISS": -0.4, "r²SCAN": -0.5, "r²SCAN+rVV10": -0.52, "RPBE": -0.4}, {"member": "HF", "note": "In r²SCAN another route's end, with the products placed otherwise, lies 0.08 eV under this one's, so the barrier from there is that much higher.", "HSE06": -0.85, "HISS": -0.9, "r²SCAN": -0.96, "r²SCAN+rVV10": -0.96, "RPBE": -0.86}, {"member": "H₂", "HSE06": -0.35, "HISS": -0.33, "r²SCAN": -0.29, "r²SCAN+rVV10": -0.27, "RPBE": -0.5}, {"member": "H₂O", "note": "In HSE06 the program warned that an end may lie above its minimum, which would make the barrier from it too low. In HSE06 the path dips at least 0.05 eV under its start on that side of the top, so the barrier from that dip is higher. In r²SCAN another route's end, with the products placed otherwise, lies 0.31 eV under this one's, so the barrier from there is that much higher.", "HSE06": -0.38, "HISS": -0.42, "r²SCAN": -0.49, "r²SCAN+rVV10": -0.5, "RPBE": -0.39}, {"member": "H₂S", "note": "In r²SCAN another route's end, with the products placed otherwise, lies 0.07 eV under this one's, so the barrier from there is that much higher.", "HSE06": -0.17, "HISS": -0.13, "r²SCAN": -0.25, "r²SCAN+rVV10": -0.27, "RPBE": -0.22}, {"member": "NH₃", "note": "In HSE06 the program warned that an end may lie above its minimum, which would make the barrier from it too low. In r²SCAN another route's start, with the reactants placed otherwise, lies 0.13 eV under this one's, so the barrier from there is that much higher. In r²SCAN another route's end, with the products placed otherwise, lies 0.12 eV under this one's, so the barrier from there is that much higher.", "HSE06": -0.24, "HISS": -0.26, "r²SCAN": -0.29, "r²SCAN+rVV10": -0.31, "RPBE": -0.31}], "agreement": {"margin": 0.05, "all methods": {"on_each_member's_sign": {"agree": 6, "disagree": 0}, "on_each_pair's_order": {"agree": 9, "disagree": 2, "too_close_to_tell": 4}}, "HISS against HSE06": {"on_each_member's_sign": {"agree": 6, "disagree": 0}, "on_each_pair's_order": {"agree": 12, "disagree": 0, "too_close_to_tell": 3}, "mean_difference": -0.01, "mean_absolute_difference_as_percent_of_the_mean_size": 7.6, "mean_absolute_difference_in_changes_between_members_as_percent_of_their_mean_size": 16.5}, "r²SCAN against HSE06": {"on_each_member's_sign": {"agree": 6, "disagree": 0}, "on_each_pair's_order": {"agree": 9, "disagree": 0, "too_close_to_tell": 6}, "mean_difference": -0.0667, "mean_absolute_difference_as_percent_of_the_mean_size": 21.8, "mean_absolute_difference_in_changes_between_members_as_percent_of_their_mean_size": 27.3}, "r²SCAN+rVV10 against HSE06": {"on_each_member's_sign": {"agree": 6, "disagree": 0}, "on_each_pair's_order": {"agree": 9, "disagree": 0, "too_close_to_tell": 6}, "mean_difference": -0.075, "mean_absolute_difference_as_percent_of_the_mean_size": 25.6, "mean_absolute_difference_in_changes_between_members_as_percent_of_their_mean_size": 31.2}, "RPBE against HSE06": {"on_each_member's_sign": {"agree": 6, "disagree": 0}, "on_each_pair's_order": {"agree": 12, "disagree": 0, "too_close_to_tell": 3}, "mean_difference": -0.05, "mean_absolute_difference_as_percent_of_the_mean_size": 12.6, "mean_absolute_difference_in_changes_between_members_as_percent_of_their_mean_size": 23.7}}}, {"quantity": "the top's height over the separated reactants, with the site neutral, any molecule in the gas and any carrier at the band edge of Si₀.₇₅Ge₀.₂₅, in eV", "methods_and_checks": [{"for": ["HCl", "HF"], "about": "Plane-wave PAW DFT, with waves that fade out about a cutoff of 510 eV and end at 561, the one k-point (¼, ¼, ¼) and 0.01 eV of Gaussian smearing. A learned potential proposed each route, and r²SCAN and HSE06 each relaxed its ends and its elastic band, unless a member's note says otherwise. The other hybrids are single points on HSE06's path, and the other functionals on r²SCAN's. Each member has its own lowest route, so the partner atoms can differ, as well as what the series changes. A route has a start and an end. Each is this route's own local minimum, with the reactants or the products side by side, and their lowest form can lie well under it. A site alone was relaxed once from the clean stack's structure, with no search for lower forms. Against 10 measured activation energies of H₂'s reaction with dangling bonds and of the H's loss, with zero-point terms, HSE06 was 0.35 eV off on average (16% of their size). That missed our marks, but beat predicting no change between like cases. The others' mean misses were: HISS 0.36 eV (17%), r²SCAN 0.39 eV (18%). At the Si and Ge of a channel, its barriers counted from H₂ in the gas were on average 0.33 eV too low (21%), and its energies to free an H atom 0.48 eV too high (18%). Some of the measured barriers count from H₂ dissolved in the oxide, which could move that first error by 0.1 eV (6%) either way. Those are all in Si, SiGe, SiC or SiO₂, and no other material's, passivant's or step's energy was checked. On SiO₂ on strained Si₀.₇₅Ge₀.₂₅(001): The disorder of so small a cell leaves a built-in field of about 0.5 V/nm in the film, in HSE06, which shifts its levels with depth. The alloy's order has two planes of pure Si and two of half Ge in turn, which a trend with depth will follow. The three planes beside interface 2 have no Ge."}, {"for": ["H₂", "H₂O", "H₂S", "NH₃"], "about": "Plane-wave PAW DFT, with waves that fade out about a cutoff of 510 eV and end at 561, the one k-point (¼, ¼, ¼) and 0.01 eV of Gaussian smearing. A learned potential proposed each route, and r²SCAN and HSE06 each relaxed its ends and its elastic band, unless a member's note says otherwise. The other hybrids are single points on HSE06's path, and the other functionals on r²SCAN's. Each member has its own lowest route, so the partner atoms can differ, as well as what the series changes. A route has a start and an end. Each is this route's own local minimum, with the reactants or the products side by side, and their lowest form can lie well under it. Against 10 measured activation energies of H₂'s reaction with dangling bonds and of the H's loss, with zero-point terms, HSE06 was 0.35 eV off on average (16% of their size). That missed our marks, but beat predicting no change between like cases. The others' mean misses were: HISS 0.36 eV (17%), r²SCAN 0.39 eV (18%). At the Si and Ge of a channel, its barriers counted from H₂ in the gas were on average 0.33 eV too low (21%), and its energies to free an H atom 0.48 eV too high (18%). Some of the measured barriers count from H₂ dissolved in the oxide, which could move that first error by 0.1 eV (6%) either way. Those are all in Si, SiGe, SiC or SiO₂, and no other material's, passivant's or step's energy was checked. On SiO₂ on strained Si₀.₇₅Ge₀.₂₅(001): The disorder of so small a cell leaves a built-in field of about 0.5 V/nm in the film, in HSE06, which shifts its levels with depth. The alloy's order has two planes of pure Si and two of half Ge in turn, which a trend with depth will follow. The three planes beside interface 2 have no Ge."}], "members": [{"member": "HCl", "HSE06": 1.78, "HISS": 1.91, "r²SCAN": 1.49, "r²SCAN+rVV10": 1.23, "RPBE": 1.94}, {"member": "HF", "note": "In r²SCAN another route's end, with the products placed otherwise, lies 0.08 eV under this one's, so the barrier from there is that much higher.", "HSE06": 1.42, "HISS": 1.51, "r²SCAN": 1.16, "r²SCAN+rVV10": 1.02, "RPBE": 1.52}, {"member": "H₂", "HSE06": 2.72, "HISS": 2.85, "r²SCAN": 2.62, "r²SCAN+rVV10": 2.53, "RPBE": 2.81}, {"member": "H₂O", "note": "In HSE06 the program warned that an end may lie above its minimum, which would make the barrier from it too low. In HSE06 the path dips at least 0.05 eV under its start on that side of the top, so the barrier from that dip is higher. In r²SCAN another route's end, with the products placed otherwise, lies 0.31 eV under this one's, so the barrier from there is that much higher.", "HSE06": 1.44, "HISS": 1.53, "r²SCAN": 1.22, "r²SCAN+rVV10": 1.03, "RPBE": 1.67}, {"member": "H₂S", "note": "In r²SCAN another route's end, with the products placed otherwise, lies 0.07 eV under this one's, so the barrier from there is that much higher.", "HSE06": 2.08, "HISS": 2.27, "r²SCAN": 1.78, "r²SCAN+rVV10": 1.47, "RPBE": 2.27}, {"member": "NH₃", "note": "In HSE06 the program warned that an end may lie above its minimum, which would make the barrier from it too low. In r²SCAN another route's start, with the reactants placed otherwise, lies 0.13 eV under this one's, so the barrier from there is that much higher. In r²SCAN another route's end, with the products placed otherwise, lies 0.12 eV under this one's, so the barrier from there is that much higher.", "HSE06": 1.62, "HISS": 1.73, "r²SCAN": 1.39, "r²SCAN+rVV10": 1.15, "RPBE": 1.87}], "agreement": {"margin": 0.05, "all methods": {"on_each_member's_sign": {"agree": 6, "disagree": 0}, "on_each_pair's_order": {"agree": 14, "disagree": 0, "too_close_to_tell": 1}}, "HISS against HSE06": {"on_each_member's_sign": {"agree": 6, "disagree": 0}, "on_each_pair's_order": {"agree": 14, "disagree": 0, "too_close_to_tell": 1}, "mean_difference": 0.123, "mean_absolute_difference_as_percent_of_the_mean_size": 6.7, "mean_absolute_difference_in_changes_between_members_as_percent_of_their_mean_size": 7.5}, "r²SCAN against HSE06": {"on_each_member's_sign": {"agree": 6, "disagree": 0}, "on_each_pair's_order": {"agree": 14, "disagree": 0, "too_close_to_tell": 1}, "mean_difference": -0.233, "mean_absolute_difference_as_percent_of_the_mean_size": 12.7, "mean_absolute_difference_in_changes_between_members_as_percent_of_their_mean_size": 14.5}, "r²SCAN+rVV10 against HSE06": {"on_each_member's_sign": {"agree": 6, "disagree": 0}, "on_each_pair's_order": {"agree": 14, "disagree": 0, "too_close_to_tell": 1}, "mean_difference": -0.438, "mean_absolute_difference_as_percent_of_the_mean_size": 23.8, "mean_absolute_difference_in_changes_between_members_as_percent_of_their_mean_size": 30.4}, "RPBE against HSE06": {"on_each_member's_sign": {"agree": 6, "disagree": 0}, "on_each_pair's_order": {"agree": 14, "disagree": 0, "too_close_to_tell": 1}, "mean_difference": 0.17, "mean_absolute_difference_as_percent_of_the_mean_size": 9.2, "mean_absolute_difference_in_changes_between_members_as_percent_of_their_mean_size": 14.2}}}, {"quantity": "the reaction energy between the separated reactants and products, in eV", "methods_and_checks": ["Plane-wave PAW DFT, with waves that fade out about a cutoff of 510 eV and end at 561, the one k-point (¼, ¼, ¼) and 0.01 eV of Gaussian smearing. A learned potential proposed each route, and r²SCAN and HSE06 each relaxed its ends and its elastic band, unless a member's note says otherwise. The other hybrids are single points on HSE06's path, and the other functionals on r²SCAN's. Each member has its own lowest route, so the partner atoms can differ, as well as what the series changes. A route has a start and an end. Each is this route's own local minimum, with the reactants or the products side by side, and their lowest form can lie well under it. A site alone was relaxed once from the clean stack's structure, with no search for lower forms. Against 10 measured activation energies of H₂'s reaction with dangling bonds and of the H's loss, with zero-point terms, HSE06 was 0.35 eV off on average (16% of their size). That missed our marks, but beat predicting no change between like cases. The others' mean misses were: HISS 0.36 eV (17%), r²SCAN 0.39 eV (18%). At the Si and Ge of a channel, its barriers counted from H₂ in the gas were on average 0.33 eV too low (21%), and its energies to free an H atom 0.48 eV too high (18%). Some of the measured barriers count from H₂ dissolved in the oxide, which could move that first error by 0.1 eV (6%) either way. Those are all in Si, SiGe, SiC or SiO₂, and no other material's, passivant's or step's energy was checked. On SiO₂ on strained Si₀.₇₅Ge₀.₂₅(001): The disorder of so small a cell leaves a built-in field of about 0.5 V/nm in the film, in HSE06, which shifts its levels with depth. The alloy's order has two planes of pure Si and two of half Ge in turn, which a trend with depth will follow. The three planes beside interface 2 have no Ge."], "members": [{"member": "HCl", "HSE06": -0.67, "HISS": -0.68, "r²SCAN": -0.87, "r²SCAN+rVV10": -1.04, "RPBE": -0.56}, {"member": "HF", "note": "In r²SCAN another route's end, with the products placed otherwise, lies 0.08 eV under this one's, so the barrier from there is that much higher.", "HSE06": -1.29, "HISS": -1.36, "r²SCAN": -1.48, "r²SCAN+rVV10": -1.52, "RPBE": -1.2}], "agreement": {"margin": 0.05, "all methods": {"on_each_member's_sign": {"agree": 2, "disagree": 0}, "on_each_pair's_order": {"agree": 1, "disagree": 0}}, "HISS against HSE06": {"on_each_member's_sign": {"agree": 2, "disagree": 0}, "on_each_pair's_order": {"agree": 1, "disagree": 0}, "mean_difference": -0.04, "mean_absolute_difference_as_percent_of_the_mean_size": 4.1, "mean_absolute_difference_in_changes_between_members_as_percent_of_their_mean_size": 9.7}, "r²SCAN against HSE06": {"on_each_member's_sign": {"agree": 2, "disagree": 0}, "on_each_pair's_order": {"agree": 1, "disagree": 0}, "mean_difference": -0.195, "mean_absolute_difference_as_percent_of_the_mean_size": 19.9, "mean_absolute_difference_in_changes_between_members_as_percent_of_their_mean_size": 1.6}, "r²SCAN+rVV10 against HSE06": {"on_each_member's_sign": {"agree": 2, "disagree": 0}, "on_each_pair's_order": {"agree": 1, "disagree": 0}, "mean_difference": -0.3, "mean_absolute_difference_as_percent_of_the_mean_size": 30.6, "mean_absolute_difference_in_changes_between_members_as_percent_of_their_mean_size": 22.6}, "RPBE against HSE06": {"on_each_member's_sign": {"agree": 2, "disagree": 0}, "on_each_pair's_order": {"agree": 1, "disagree": 0}, "mean_difference": 0.1, "mean_absolute_difference_as_percent_of_the_mean_size": 10.2, "mean_absolute_difference_in_changes_between_members_as_percent_of_their_mean_size": 3.2}}}]}